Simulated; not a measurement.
{"formula": "AgCoTe4", "space_group": "C2/m", "property": "optical response and colour of a metal", "method": {"name": "r²SCAN+rVV10", "program": "dft", "known_error": "In our tests on 21 metals, its reflectance near 633 nm missed the measured one by 4 percentage points in the median, but by 19 to 28 in copper, TiN and AuAl₂, and in an earlier test by 38 in VN."}, "notes": ["The spectrum is that of independent particles, without local fields or spin–orbit coupling. The free electrons' damping isn't calculated, but taken as 0.1 eV. The transitions between bands are smeared by 0.1 eV, and their lifetimes, which would smooth peaks and dips, are left out.", "A reflectance is a flat surface's at normal incidence, and the colour is that of its mirror reflection in daylight. They and ε are means over polarisations. The film is free-standing and has that mean ε, and the sunlight is AM1.5G. The sphere is far smaller than the wavelength, and a value for a range is a mean over photon energy.", "The lowest plasmon is taken as the first energy at which ε₁ rises through zero with an ε₂ under 2, or under 5 if that zero is sharp. The strongest peak of energy loss can lie far higher. Over 8 eV ε₁ often grazes zero, so the plasmon can be many eV wide, and another zero could have counted. Its energy hasn't been tested against measurement."], "values": {"unscreened_plasma_energy_of_free_electrons_eV": 3.04, "least_unscreened_plasma_energy_over_polarisations_eV": 2.04, "polarisation_of_plasmon_and_onset": "in the direction in which the crystal conducts best", "lowest_plasmon_eV": 17.08, "interband_onset_eV": null, "reflectance_percent": {"450 nm": 55, "550 nm": 61, "633 nm": 59, "650 nm": 59}, "permittivity_at_633_nm": {"ε1": -3.5, "ε2": 27}, "interband_ε2": {"0.5 eV": 21, "0.75 eV": 25, "1 eV": 43, "1.25 eV": 38, "1.5 eV": 38, "2 eV": 26, "3 eV": 13, "5 eV": 5.4}, "plasmonic_quality_−ε1/ε2_at_633_nm": 0.13, "colour_CIELAB": {"L*": 82, "a*": -2, "b*": 4, "C*": 5}, "sunlight_absorbed_by_an_opaque_piece_percent": 41, "daylight_through_a_10_nm_film_percent": 19, "width_of_hyperbolic_range_eV": 0.0, "absorption_of_a_small_sphere_in_water_um2_per_um3": {"400 to 700 nm": 15, "700 to 1350 nm": 3.6}, "mean_interband_ε2_from_800_to_2500_nm": 34}, "structure": {"cell": {"a": 12.588, "b": 3.915, "c": 7.344, "beta": 124.35}, "sites": [["Ag", "2a", 0, 0, 0], ["Co", "2d", 0, 0.5, 0.5], ["Te", "4i", 0.1168, 0, 0.777], ["Te", "4i", 0.3569, 0, 0.6367]], "relaxed_in": "r²SCAN+rVV10", "starting_structure": "a calculated one from the Alexandria database"}, "ground_state": {"method": "r²SCAN+rVV10", "program": "dft", "energy_above_hull_meV_per_atom": 40, "magnetic_order": "none"}, "notes_on_the_results": {"notes": ["The free electrons' plasma energy is 3.04 eV (3.5 along b, 3.3 at 54° from c and 2.0 at 19° from a). The plasmon is given for light polarised in the direction in which the crystal conducts best. That polarisation's ε₁ first rises through zero at 0.49 eV, but with an ε₂ of 26 that is too damped to count as a plasmon. The lowest zero that is sharp, or has little loss, is the plasmon at 17.08 eV.", "Up to 8 eV, the mean ε₂ of the transitions between bands has local peaks of 43 at 1.1 eV and 5.5 at 6.6 eV. For light polarised in the direction in which the crystal conducts best, the ε₂ of the transitions between bands is already over 1 at 0.3 eV, the lowest energy that is looked at, so no onset is given. A clear window, in which it stays under 1 just above the plasmon, is looked for only where the plasmon lies under 5 eV.", "At 633 nm, by axis, ε is −9.9 + 33i along b, −4.9 + 31i nearly perpendicular to the bc plane and 4.4 + 17i at 3° from c. Depending on the polarisation, the reflectance runs from 47 to 67%, a contrast of 20 points.", "The absorption of a small sphere of it in water has no strong, clear peak between 0.5 and 5 eV, but rises to 105 μm² per μm³ by 5 eV. The sphere's plasmon needs ε₁ near −3.5 and a small ε₂.", "From 1.50 eV to 5.31 eV, ε₁ is negative for one polarisation and positive for another, and that is the widest of several such stretches. But to count as hyperbolic it has to be larger in size than ε₂ in both, and no such range is 0.05 eV wide. Within that stretch it comes nearest at 4.32 eV, where ε is −6.6 + 6.0i perpendicular to the bc plane and 5.0 + 6.4i along c."]}, "run_times": {"this_property": ["r²SCAN+rVV10 single point with independent-particle optics (6 atoms, 432 k-points, 216-point k-mesh for the optics, 98 bands, k·p interpolation between the k-points): 1.7 min on 4 vCPUs (AMD EPYC)."]}}